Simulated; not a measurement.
{"formula": "YPuNBr3", "space_group": "C2/m", "property": "electric field gradients and quadrupole couplings", "method": {"name": "r²SCAN+rVV10", "program": "dft", "known_error": "In our tests on 74 crystals, none a known magnet or with a U, 83 quadrupole couplings lay typically 10% from the measured ones, but small ones can be far off, and in four salts with nearly degenerate d orbitals Fe's Mössbauer splittings were mostly 1.6 to 3 times too large."}, "notes": ["The gradients are for atoms at rest. Vzz is the tensor's principal value of largest size. A coupling is the size of eQVzz/h, for the isotope's tabulated quadrupole moment Q (Stone, IAEA, INDC(NDS)-0833, 2021). A site's number counts its element's sites in the structure's order.", "Spin–orbit coupling is left out, which can move the gradients at and beside Pu. In our tests it moved some heavy elements' by next to nothing, and Bi's in Bi₂Se₃ by over half.", "The gradients are those of the magnetic state, whose order, uneven filling of the orbitals or slight distortion can give a site a gradient or an asymmetry that the structure's symmetry forbids. Where it makes a site's atoms differ, the largest is given. An NQR line leaves out the hyperfine field of that order, which would split it.", "The remaining notes are on the crystal's structure and ground state.", "A partly filled 5f shell has several states in r²SCAN, and a calculation can end in one that is up to 0.1 eV per atom above the lowest, with another gap and another ranking of the magnetic orders.", "r²SCAN puts the filled 5f levels of plutonium too high and the empty ones too low, so the real gap may be much wider than r²SCAN's, as it was by 1.5 to 2 eV in our tests of three dioxides.", "With spin–orbit coupling a gap in r²SCAN+rVV10 is usually too narrow, so it needn't be nearer the real one than the gap without.", "r²SCAN+rVV10 can choose the wrong magnetic order, or give one to a crystal that really has none."], "caution": "The crystal's structure or ground state is in some doubt; see the notes after the results.", "values": {"sites": {"Y": {"Vzz_1e21_V_per_m2": 10.3, "asymmetry": 0.47}, "Pu": {"Vzz_1e21_V_per_m2": null}, "N": {"Vzz_1e21_V_per_m2": 1.15, "asymmetry": 0.44, "isotope": "14N", "quadrupole_coupling_size_MHz": 0.571, "highest_NQR_line_MHz": 0.491}, "Br1": {"Vzz_1e21_V_per_m2": -4.17, "asymmetry": 0.7, "Vzz_axis": "at 54° to its shortest bond (to Pu)", "isotope": "79Br", "quadrupole_coupling_size_MHz": 31.1, "highest_NQR_line_MHz": 16.8}, "Br2": {"Vzz_1e21_V_per_m2": 8.59, "asymmetry": 0.12, "Vzz_axis": "at 49° to its shortest bond (to Y)", "isotope": "79Br", "quadrupole_coupling_size_MHz": 64.1, "highest_NQR_line_MHz": 32.1}, "Br3": {"Vzz_1e21_V_per_m2": 7.52, "asymmetry": 0.09, "Vzz_axis": "at 46° to its shortest bond (to Y)", "isotope": "79Br", "quadrupole_coupling_size_MHz": 56.1, "highest_NQR_line_MHz": 28.1}}}, "structure": {"cell": {"a": 16.92, "b": 3.889, "c": 11.074, "beta": 120.72}, "sites": [["Y", "4i", 0.0812, 0, 0.4547], ["Pu", "4i", 0.367, 0, 0.2147], ["N", "4i", 0.0729, 0, 0.6522], ["Br", "4i", 0.1593, 0, 0.0163], ["Br", "4i", 0.2763, 0, 0.3861], ["Br", "4i", 0.4475, 0, 0.757]], "relaxed_in": "r²SCAN+rVV10", "starting_structure": "a calculated one from the Open Quantum Materials Database"}, "ground_state": {"method": "r²SCAN+rVV10", "program": "dft", "energy_above_hull_meV_per_atom": 11, "magnetic_order": "antiferromagnetic"}, "notes_on_the_results": {"notes": ["In 10²¹ V/m², Vzz comes out as +31.5 (asymmetry 0.40) at Pu. That isn't given as a value, since the f shell may be partly filled, and this calculation can't be relied on for which of its orbitals are filled.", "By Löwdin's projections, Br1's p orbital along the axis of Vzz holds 1.81 electrons, and the two across it 1.75 each on average; Br2's p orbital along the axis of Vzz holds 1.74 electrons, and the two across it 1.79 each on average; Br3's p orbital along the axis of Vzz holds 1.74 electrons, and the two across it 1.78 each on average. These counts move charge from anions to cations, so they compare only between sites with like neighbours, and to about 0.03 electron. In our tests an imbalance of under 0.2 electron followed the gradient poorly.", "The remaining notes are on the crystal's structure and ground state.", "The ground state's moments on plutonium are the spins alone, without the orbital moments that spin–orbit coupling brings. The real moments on plutonium, and their order, may be quite different, or they may vanish.", "Against the structure on which the magnetic orders were first compared, the lowest one's relaxation strains the crystal by up to 1.0% and shifts atoms by up to 0.05 Å."]}, "run_times": {"this_property": ["r²SCAN+rVV10 single point with electric field gradients (12 atoms, 144 k-points, spin-polarised): 48 s on 16 vCPUs (AMD EPYC).", "r²SCAN+rVV10 single point (12 atoms, 144 k-points, spin-polarised): 1.9 min on 16 vCPUs (Intel Xeon).", "Together these used 43 vCPU-minutes."]}}